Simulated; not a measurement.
{"formula": "Ti2FeRu4RhB2", "space_group": "P2/m", "property": "electric field gradients and quadrupole couplings", "method": {"name": "r²SCAN", "program": "dft", "known_error": "In our tests on 74 crystals, none a known magnet or with a U, 83 quadrupole couplings lay typically 10% from the measured ones, but small ones can be far off, and in four salts with nearly degenerate d orbitals Fe's Mössbauer splittings were mostly 1.6 to 3 times too large."}, "notes": ["The gradients are for atoms at rest. Vzz is the tensor's principal value of largest size. A coupling is the size of eQVzz/h, for the isotope's tabulated quadrupole moment Q (Stone, IAEA, INDC(NDS)-0833, 2021). A site's number counts its element's sites in the structure's order.", "The gradients are those of the magnetic state, whose order, uneven filling of the orbitals or slight distortion can give a site a gradient or an asymmetry that the structure's symmetry forbids. Where it makes a site's atoms differ, the largest is given. An NQR line leaves out the hyperfine field of that order, which would split it.", "The remaining notes are on the crystal's structure and ground state.", "r²SCAN can give a metal moments that are too large, or that the real one lacks, and can choose the wrong order."], "caution": "Some of these results are doubtful; see the notes after them.", "structure": {"cell": {"a": 9.081, "b": 2.976, "c": 9.158, "beta": 90.15}, "sites": [["Ti", "2m", 0.1757, 0, 0.3295], ["Ti", "2m", 0.3264, 0, 0.8189], ["Fe", "1a", 0, 0, 0], ["Fe", "1g", 0.5, 0, 0.5], ["Ru", "1e", 0.5, 0.5, 0], ["Ru", "1f", 0, 0.5, 0.5], ["Ru", "2n", 0.0735, 0.5, 0.7885], ["Ru", "2n", 0.2885, 0.5, 0.5743], ["Ru", "2n", 0.424, 0.5, 0.288], ["Rh", "2n", 0.2131, 0.5, 0.0739], ["B", "2m", 0.1243, 0, 0.6267], ["B", "2m", 0.3787, 0, 0.1275]], "relaxed_in": "r²SCAN", "starting_structure": "a calculated one from the Materials Project"}, "values": {"sites": {"Ti1": {"Vzz_1e21_V_per_m2": -1.26, "asymmetry": 0.82, "isotope": "49Ti", "quadrupole_coupling_size_MHz": 7.55, "highest_NQR_line_MHz": 1.5}, "Ti2": {"Vzz_1e21_V_per_m2": -1.5, "asymmetry": 0.81, "isotope": "49Ti", "quadrupole_coupling_size_MHz": 8.96, "highest_NQR_line_MHz": 1.78}, "Fe1": {"Vzz_1e21_V_per_m2": 1.88, "asymmetry": 0.1}, "Fe2": {"Vzz_1e21_V_per_m2": 0.72, "asymmetry": 0.54}, "Ru1": {"Vzz_1e21_V_per_m2": -5.52, "asymmetry": 0.4, "isotope": "101Ru", "quadrupole_coupling_size_MHz": 61.4, "highest_NQR_line_MHz": 17.9}, "Ru2": {"Vzz_1e21_V_per_m2": -6.19, "asymmetry": 0.34, "isotope": "101Ru", "quadrupole_coupling_size_MHz": 68.8, "highest_NQR_line_MHz": 20.2}, "Ru3": {"Vzz_1e21_V_per_m2": 1.88, "asymmetry": 0.23, "isotope": "101Ru", "quadrupole_coupling_size_MHz": 20.9, "highest_NQR_line_MHz": 6.22}, "Ru4": {"Vzz_1e21_V_per_m2": -2.23, "asymmetry": 0.33, "isotope": "101Ru", "quadrupole_coupling_size_MHz": 24.8, "highest_NQR_line_MHz": 7.29}, "Ru5": {"Vzz_1e21_V_per_m2": 2.27, "asymmetry": 0.79, "isotope": "101Ru", "quadrupole_coupling_size_MHz": 25.3, "highest_NQR_line_MHz": 6.92}, "Rh": {"Vzz_1e21_V_per_m2": 4.95, "asymmetry": 0.52}, "B1": {"Vzz_1e21_V_per_m2": 0.17, "asymmetry": 0.39, "Vzz_axis": "at 75° to its shortest bond (to Ru)", "isotope": "11B", "quadrupole_coupling_size_MHz": 0.171, "highest_NQR_line_MHz": 0.088}, "B2": {"Vzz_1e21_V_per_m2": 0.26, "asymmetry": 0.28, "Vzz_axis": "along a", "isotope": "11B", "quadrupole_coupling_size_MHz": 0.257, "highest_NQR_line_MHz": 0.13}}}, "ground_state": {"method": "r²SCAN", "program": "dft", "energy_above_hull_meV_per_atom": 0, "magnetic_order": "ferrimagnetic"}, "notes_on_the_results": {"notes": ["By Löwdin's projections, B1's p orbital along the axis of Vzz holds 0.90 electrons, and the two across it 0.89 each on average; B2's p orbital along the axis of Vzz holds 0.89 electrons, and the two across it 0.88 each on average. These counts move charge from anions to cations, so they compare only between sites with like neighbours, and to about 0.03 electron. In our tests an imbalance of under 0.2 electron followed the gradient poorly.", "At Ti1, Ti2, Fe1, Fe2, Ru1, Ru2, Ru3, Ru4, Ru5 and Rh, a coarser mesh of k-points may change the gradient by up to a quarter, or by 0.04 × 10²¹ V/m² where it is small.", "Where the asymmetry is near 1, Vzz's sign and axis say little."]}, "run_times": {"this_property": ["r²SCAN single point with electric field gradients, 2 runs (20 atoms, spin-polarised): 74 s (352 k-points) and 1.8 min (750 k-points) on 16 vCPUs (AMD EPYC).", "r²SCAN single point (20 atoms, 352 k-points, spin-polarised): 1.9 min on 16 vCPUs (AMD EPYC).", "Together these used 78 vCPU-minutes."]}}